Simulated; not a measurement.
{"film": "amorphous Ga–Zn oxide (Ga:Zn = 1:1)", "defect": "one added H", "series": "Added H atoms in amorphous Ga–Zn oxide (Ga:Zn = 1:1), from site to site", "method": "Plane-wave PAW DFT in our DFT code, at the one k-point (¼, ¼, ¼) and at the film's own fixed lattice. r²SCAN found the structures, with the middle of a smooth cutoff at 330 eV in the searches and then at 540 eV. HSE06, DD-PBE0 and HISS are single points at those structures, at 510 eV. DD-PBE0 has 1/ε∞ = 0.306 of exact exchange, by the film's calculated ε∞, and HISS is a double range-separated hybrid. An even number of electrons was relaxed without spin, and then tested for a lower magnetic state in r²SCAN, but in the hybrids only at saddles with a narrow gap. \"HSE06, relaxed\" is no single point, but has each structure converged again in HSE06. At each charge DFT relaxed starting structures about the site, and for a full shell that stayed there a learned potential proposed more. The lowest form at the site was taken, which needn't be the lowest in the cell. Where hops were searched, it then settled, step by step, into any lower minimum that it reaches with its electrons kept, either over less than 0.2 eV or, if that minimum is no hop away, by a way no higher than its lowest hop. Values are for the settled form unless they say otherwise. H was searched throughout one sphere, of radius 3.5 Å about an O, so its forms lie at different places. At +1 it's a hydroxyl. At −1 it was searched as H⁻ on metal, and separately as a hydroxyl beside two electrons that metals trap within 4.2 Å of the H, and a level takes the lower of those in each method unless it says otherwise. That second search mostly began by drawing two metals together as the O between them made way. It had no learned potential, hops or settling, so how fast its form arises is unknown, and charge 0 wasn't started from it. A hop moves an O or H by over 1.5 Å to another site, or changes what an H is bonded to. It keeps any trapped electrons at every minimum and saddle on its way, and in r²SCAN has a barrier back of at least 0.15 eV. Its barrier is r²SCAN's highest saddle over the start, with no zero-point energy or correction for images. Where it has several, those within 0.1 eV of that one were tested too, and some lower ones, as where its prefactor is large. Its rate adds the waiting time over any of them that lengthens the wait by a quarter or more in some method. An untested one may still be the slowest. A rate is along that one way, and counts no time in any minimum but the start. A hop's end may fall further. A single hop may be undone, so these aren't the activation energies of diffusion. Climbing-image nudged elastic bands (NEBs) ran towards the likeliest neighbouring minima. A saddle was sought at each hump, and any that converged was relaxed down both sides, until saddles, or NEBs with no hump, joined the two ends, or a few rounds had run. The lowest hops found are given, with each sort of end in turn. Rates are from harmonic transition-state theory with quantum modes and no thermal expansion, times Skodje and Truhlar's tunnelling factor for a parabolic barrier. A prefactor is one saddle's rate divided by exp(−barrier/kT), so it includes the zero-point energy, which the barrier leaves out. Every method's rate has r²SCAN's prefactor, in which any other mode within 15 cm⁻¹ of zero counts as 15. The modes are the whole cell's, at the lower cutoff. Structures and charges are r²SCAN's. In, Ga and Zn count as bonded to O within 2.65, 2.35 and 2.5 Å, and to H within 2.45, 2.2 and 2.25. A bond to O is broken or made if it passes that by 0.15 Å on both sides. Coordinates are in Å from the O, the vacant site, the H or the middle of two H.", "film's_making": "The film is modelled by 8 cubic, periodic and stoichiometric cells of 162 atoms, with no surface and no hydrogen of their own. A learned potential cooled each from a melt, at 10 K/ps from 1,900 to 700 K, at no pressure. r²SCAN relaxed the cells to zero pressure, though a cube keeps a shear stress of about 1 GPa, and aged them: it put a vacancy (neutral, and +2) or a proton at each O, or a hydride beside each metal atom, relaxed, undid that and relaxed again, and kept any form that was over 0.04 eV lower with no O–O or metal–metal bond. A wider search can still find lower ones. A sputtered or ALD film isn't made so, and its structure may differ.", "known_errors": "At 34 sites r²SCAN's search was repeated with twice the effort and another seed. Of their 50 lowest barriers, 37 stayed within 0.05 eV. The rest moved by a median of 24%, and three several-fold, mostly as the defect began in another form. At the full cutoff and with opposite finite differences, 12 hops' r²SCAN prefactors moved by 0.08 of a decade (root mean square; 20%), but the harmonic approximation itself wasn't tested. Converged again in cells eight times as large, in r²SCAN at the lower cutoff, 61 barriers moved by 0.10 eV (root mean square; 12% of their mean), and most where the defect rearranges the film widely. Nine more had saddles whose filled level lay over r²SCAN's conduction edge or within 0.3 eV of it, and at least four of those ionised. Even with their electrons kept at the defect, the nine fell by 25% on average (17% in HSE06 at those structures), and two by over 75%. At the same structures, 31 r²SCAN barriers differed in VASP by 0.05 eV (root mean square; 6%). Against the RPA at the same structures, 36 barriers of defects with H were on average 12% lower in r²SCAN, and 7 to 8% in HSE06 and DD-PBE0, while HISS's scattered by 12%. For 24 of bare vacancies, the root mean square difference was 5% in HSE06 and DD-PBE0, 10% in r²SCAN and 14% in HISS. ", "lab_check": "We found no measurement of single hops in a film, or of H⁻'s, so only H⁺'s long-range diffusion was tested. For H⁺ in crystalline In₂O₃, HSE06's diffusivity at 450 °C was 6 times the measured one, within our bar of 30 times, but its activation energy was 44% (0.21 eV) too high, which misses our bar of 25%. In amorphous InGaZnO₄, HSE06's diffusivity (a geometric mean of eight cells) was off from four measured ones by a factor of 12 (from the logarithms' root mean square), within the bar of 30, being about 12 times too low at 100 °C and 19 times too high at 400. Its activation energy was 54% (0.44 eV) over the slope through those four, which misses the bar of 25%, and the other methods' were 46 to 68% over. The search was widened after the first comparison, in which HSE06 had a factor of 14 and 61%. The four are from one study, by way of a later paper's figure, of films rich in H whose ratio we took to be 1:1:1, and don't lie on one line: deuterium's slope up to 200 °C is 0.89 eV, and H's from 300 °C is 1.29. In crystalline ZnO, where we set no bar as measured slopes disagree, HSE06's diffusivity at 300 °C was about 85 times two measured ones, which traps may lower. Models of films' anneals and transistors' drift that were built on like calculations have missed their tests against measurements.", "cell": {"atoms": "Ga36 Zn36 O90", "side_Å": 12.69, "film's_density_g/cm³": 5.17}, "site": "cell 7, site 82, an O that was chosen at random, apart from its cell's others", "charges": [{"charge": "+1", "start": {"hydrogen_is": "a hydroxyl", "hydrogen": [{"nearest_O_Å": 0.986, "next_O_Å": 1.75, "between_those_O_Å": 2.72, "nearest_O's_metals": "Ga at 1.86 Å (4 O), Zn at 1.97 Å (4 O)", "Bader_charge_e": 0.62}]}, "search": "16 relaxations at neighbouring places, 45 NEBs and 54 saddles", "hops": [{"hop": "the proton moves to another O", "saddles_on_the_way": 2, "H_moves_Å": [4.62], "film's_change": {"furthest_move": "O by 0.94 Å", "move_over_0.5_Å": "2 O and 2 Zn", "bonds_broken": "2 Zn–O", "bonds_made": "1 Ga–O and 1 Zn–O"}, "saddle": {"its_unstable_mode_moves_most": "H", "hydrogen": [{"nearest_O_Å": 1.125, "next_O_Å": 1.37, "between_those_O_Å": 2.48, "nearest_O's_metals": "Ga at 1.90 Å (4 O), Zn at 2.03 Å (4 O), Zn at 2.22 Å (4 O)", "Bader_charge_e": 0.61}], "atoms_within_3.5_Å_of_the_moving_H_xyz": "H 0.00 0.00 0.00; O -0.37 -0.68 0.81; O 0.18 0.96 -0.96; Zn -2.01 -0.61 -0.38; Ga 0.27 0.31 2.31; Zn 2.20 0.96 -0.82; O -1.21 -1.54 -2.01; Zn -0.64 0.46 -2.70; Zn 0.22 2.83 -0.33; O 0.68 2.03 1.93; Zn 0.25 -2.76 1.31; O 3.03 -0.51 0.12; O 1.77 -1.32 -2.27; O 1.04 -3.01 -0.43; O -3.03 0.98 -0.67; Ga 0.37 -2.54 -2.05; O 1.74 -0.65 2.84", "imaginary_wavenumber_cm⁻¹": 338}, "end": {"hydrogen_is": "a hydroxyl", "hydrogen": [{"nearest_O_Å": 0.98, "next_O_Å": 1.93, "between_those_O_Å": 2.91, "nearest_O's_metals": "Zn at 2.02 Å (5 O), Zn at 2.07 Å (4 O), Zn at 2.16 Å (4 O)", "Bader_charge_e": 0.58}]}, "end_over_the_start_eV": {"r²SCAN": 0.6, "HSE06": 0.64, "DD-PBE0": 0.65, "HISS": 0.72, "HSE06, relaxed": 0.64}, "barrier_eV": {"r²SCAN": 1.07, "HSE06": 1.12, "DD-PBE0": 1.16, "HISS": 1.27, "HSE06, relaxed": 1.12}, "barrier's_range_across_methods": {"eV": 0.2, "percent_of_their_mean": 17}, "zero-point_change_eV": -0.11, "other_saddles_that_slow_it": [{"over_r²SCAN's_highest_eV": {"r²SCAN": 0.0, "HSE06": 0.0, "DD-PBE0": -0.01, "HISS": -0.06}, "imaginary_wavenumber_cm⁻¹": 44, "zero-point_change_eV": -0.02, "prefactor_THz": {"100 °C": 23.0, "250 °C": 23.0, "400 °C": 23.0}}], "rates": {"100 °C": {"prefactor_THz": 260.0, "log10_of_the_rate_per_second": {"r²SCAN": -1.1, "HSE06": -1.8, "DD-PBE0": -2.2, "HISS": -3.1, "HSE06, relaxed": -1.8}, "range_in_decades": 2.1, "H's_rate_over_D's": 1.1}, "250 °C": {"prefactor_THz": 110.0, "log10_of_the_rate_per_second": {"r²SCAN": 3.0, "HSE06": 2.5, "DD-PBE0": 2.2, "HISS": 1.5, "HSE06, relaxed": 2.5}, "range_in_decades": 1.5, "H's_rate_over_D's": 1.2}, "400 °C": {"prefactor_THz": 74.0, "log10_of_the_rate_per_second": {"r²SCAN": 5.3, "HSE06": 4.8, "DD-PBE0": 4.6, "HISS": 4.1, "HSE06, relaxed": 4.8}, "range_in_decades": 1.2, "H's_rate_over_D's": 1.2}}, "notes": ["Its rates, and H's over D's (in r²SCAN), count the other saddle given too, while the barrier and the prefactor beside them are those of r²SCAN's highest alone. A height over it is from single points at both saddles, as the search left them, with spin tested only at a narrow gap. Relaxed HSE06 takes HSE06's."]}, {"hop": "the proton moves to another O", "saddles_on_the_way": 3, "H_moves_Å": [3.44], "film's_change": {"furthest_move": "Ga by 1.46 Å", "move_over_0.5_Å": "1 Ga and 3 O", "bonds_broken": "1 Ga–O and 1 Zn–O", "bonds_made": "2 Ga–O"}, "saddle": {"its_unstable_mode_moves_most": "Ga", "hydrogen": [{"nearest_O_Å": 0.984, "next_O_Å": 1.74, "between_those_O_Å": 2.49, "nearest_O's_metals": "Zn at 1.97 Å (4 O), Ga at 1.99 Å (5 O)", "Bader_charge_e": 0.6}], "atoms_within_3.5_Å_of_the_moving_H_xyz": "H 0.00 0.00 0.00; O 0.96 0.22 0.05; O -1.33 0.96 -0.57; Ga 0.49 1.81 -1.05; Zn 1.16 0.10 2.00; Ga 0.81 -2.24 -0.77; O -0.81 0.21 2.46; Zn -2.12 1.04 1.21; O -0.99 -2.50 -0.91; O 1.43 -1.35 -2.18; O 1.24 -2.53 0.92; Ga -2.00 1.39 -2.22; O 0.62 3.34 -0.03; O 2.04 1.72 -2.12; Zn 2.90 -0.07 -1.84", "imaginary_wavenumber_cm⁻¹": 100}, "end": {"hydrogen_is": "a hydroxyl", "hydrogen": [{"nearest_O_Å": 0.966, "next_O_Å": 2.25, "between_those_O_Å": 2.79, "nearest_O's_metals": "Zn at 1.96 Å (4 O), Ga at 1.97 Å (5 O), Zn at 2.44 Å (5 O)", "Bader_charge_e": 0.58}]}, "end_over_the_start_eV": {"r²SCAN": 0.98, "HSE06": 1.05, "DD-PBE0": 1.07, "HISS": 1.13, "HSE06, relaxed": 1.05}, "barrier_eV": {"r²SCAN": 1.25, "HSE06": 1.29, "DD-PBE0": 1.32, "HISS": 1.39, "HSE06, relaxed": 1.29}, "barrier's_range_across_methods": {"eV": 0.14, "percent_of_their_mean": 11}, "zero-point_change_eV": -0.02, "rates": {"100 °C": {"prefactor_THz": 33.0, "log10_of_the_rate_per_second": {"r²SCAN": -3.3, "HSE06": -4.0, "DD-PBE0": -4.3, "HISS": -5.3, "HSE06, relaxed": -4.0}, "range_in_decades": 2.0, "H's_rate_over_D's": 0.9}, "250 °C": {"prefactor_THz": 34.0, "log10_of_the_rate_per_second": {"r²SCAN": 1.5, "HSE06": 1.1, "DD-PBE0": 0.8, "HISS": 0.1, "HSE06, relaxed": 1.1}, "range_in_decades": 1.4, "H's_rate_over_D's": 0.9}, "400 °C": {"prefactor_THz": 35.0, "log10_of_the_rate_per_second": {"r²SCAN": 4.2, "HSE06": 3.8, "DD-PBE0": 3.6, "HISS": 3.1, "HSE06, relaxed": 3.8}, "range_in_decades": 1.1, "H's_rate_over_D's": 1.0}}}, {"hop": "the proton moves to another O", "saddles_on_the_way": 3, "H_moves_Å": [3.18], "film's_change": {"furthest_move": "O by 0.83 Å", "move_over_0.5_Å": "1 O and 1 Zn", "bonds_broken": "1 Zn–O", "bonds_made": "1 Ga–O"}, "saddle": {"its_unstable_mode_moves_most": "H", "hydrogen": [{"nearest_O_Å": 1.123, "next_O_Å": 1.35, "between_those_O_Å": 2.46, "nearest_O's_metals": "Zn at 1.93 Å (4 O), Ga at 1.97 Å (4 O), Ga at 2.00 Å (5 O)", "Bader_charge_e": 0.62}], "atoms_within_3.5_Å_of_the_moving_H_xyz": "H 0.00 0.00 0.00; O 0.81 0.03 -0.77; O -0.79 -0.09 1.09; Zn 1.92 -0.36 0.76; Zn -2.17 0.78 -0.03; O -1.32 0.71 -1.79; Ga 0.76 -1.79 -1.51; Ga 0.47 1.49 -2.10; O 1.59 -2.30 0.02; Ga -1.13 -1.65 2.02; O 2.36 1.71 1.12; O 0.73 3.04 -1.11; Ga 1.15 3.03 0.69; O -0.42 2.88 1.62; O -0.75 -2.76 -1.85", "imaginary_wavenumber_cm⁻¹": 377}, "end": {"hydrogen_is": "a hydroxyl", "hydrogen": [{"nearest_O_Å": 0.983, "next_O_Å": 1.84, "between_those_O_Å": 2.82, "nearest_O's_metals": "Ga at 1.90 Å (4 O), Zn at 2.04 Å (4 O)", "Bader_charge_e": 0.6}]}, "end_over_the_start_eV": {"r²SCAN": 0.99, "HSE06": 1.03, "DD-PBE0": 1.03, "HISS": 1.05, "HSE06, relaxed": 1.02}, "barrier_eV": {"r²SCAN": 1.35, "HSE06": 1.39, "DD-PBE0": 1.42, "HISS": 1.48, "HSE06, relaxed": 1.39}, "barrier's_range_across_methods": {"eV": 0.12, "percent_of_their_mean": 9}, "zero-point_change_eV": -0.1, "rates": {"100 °C": {"prefactor_THz": 520.0, "log10_of_the_rate_per_second": {"r²SCAN": -3.6, "HSE06": -4.1, "DD-PBE0": -4.4, "HISS": -5.2, "HSE06, relaxed": -4.1}, "range_in_decades": 1.7, "H's_rate_over_D's": 2.6}, "250 °C": {"prefactor_THz": 230.0, "log10_of_the_rate_per_second": {"r²SCAN": 1.3, "HSE06": 1.0, "DD-PBE0": 0.7, "HISS": 0.1, "HSE06, relaxed": 1.0}, "range_in_decades": 1.2, "H's_rate_over_D's": 2.0}, "400 °C": {"prefactor_THz": 150.0, "log10_of_the_rate_per_second": {"r²SCAN": 4.1, "HSE06": 3.8, "DD-PBE0": 3.6, "HISS": 3.1, "HSE06, relaxed": 3.8}, "range_in_decades": 0.9, "H's_rate_over_D's": 1.8}}}]}, {"charge": "−1", "start": {"hydrogen_is": "H on metal", "hydrogen": [{"nearest_O_Å": 2.585, "its_metals": "Zn at 1.66 Å (4 O), Zn at 1.69 Å (4 O)", "Bader_charge_e": -0.43}]}, "search": "22 relaxations at neighbouring places, 13 NEBs and 19 saddles", "ionising": "It can give electrons to the conduction band, as it becomes a hydroxyl. In r²SCAN the lowest such way found has its top 1.42 eV over the start. That is only an upper bound, and has no rate, since the band lies well over its true edge at this k-point.", "hops": [{"hop": "H moves among the metals", "saddles_on_the_way": 2, "H_moves_Å": [2.23], "film's_change": {"furthest_move": "O by 1.43 Å", "move_over_0.5_Å": "5 O and 2 Zn", "bonds_broken": "2 Ga–O and 1 Zn–O", "bonds_made": "1 Ga–O and 2 Zn–O"}, "saddle": {"its_unstable_mode_moves_most": "H", "hydrogen": [{"nearest_O_Å": 2.325, "its_metals": "Ga at 1.58 Å (4 O)", "Bader_charge_e": -0.38}], "atoms_within_3.5_Å_of_the_moving_H_xyz": "H 0.00 0.00 0.00; Ga -0.30 -1.16 -1.02; O 1.59 -1.69 0.10; O -1.68 1.64 -0.18; O -1.97 -1.77 -0.32; O -0.86 -0.13 -2.53; Zn -0.05 2.73 0.13; O 1.02 2.00 -1.56; Ga -2.32 1.36 1.51; Zn 2.62 0.35 1.68; Zn -1.27 -2.58 1.31; O 0.01 -1.85 2.60; Ga -0.35 1.65 -2.77; O 0.13 -2.82 -1.95; Zn 2.69 0.82 -1.97; O 1.27 0.73 3.13; Ga 1.65 -2.44 1.82; Ga -0.24 -0.28 3.46", "imaginary_wavenumber_cm⁻¹": 74}, "end": {"hydrogen_is": "H on metal", "hydrogen": [{"nearest_O_Å": 2.53, "its_metals": "Ga at 1.55 Å (3 O)", "Bader_charge_e": -0.39}]}, "end_over_the_start_eV": {"r²SCAN": 0.79, "HSE06": 0.81, "DD-PBE0": 0.77, "HISS": 0.7, "HSE06, relaxed": 0.82}, "barrier_eV": {"r²SCAN": 1.32, "HSE06": 1.33, "DD-PBE0": 1.32, "HISS": 1.32, "HSE06, relaxed": 1.33}, "barrier's_range_across_methods": {"eV": 0.01, "percent_of_their_mean": 1}, "zero-point_change_eV": 0.0, "rates": {"100 °C": {"prefactor_THz": 9.8, "log10_of_the_rate_per_second": {"r²SCAN": -4.9, "HSE06": -4.9, "DD-PBE0": -4.8, "HISS": -4.8, "HSE06, relaxed": -5.0}, "range_in_decades": 0.2, "H's_rate_over_D's": 1.0}, "250 °C": {"prefactor_THz": 11.0, "log10_of_the_rate_per_second": {"r²SCAN": 0.3, "HSE06": 0.3, "DD-PBE0": 0.3, "HISS": 0.4, "HSE06, relaxed": 0.2}, "range_in_decades": 0.1, "H's_rate_over_D's": 1.0}, "400 °C": {"prefactor_THz": 11.0, "log10_of_the_rate_per_second": {"r²SCAN": 3.1, "HSE06": 3.1, "DD-PBE0": 3.2, "HISS": 3.2, "HSE06, relaxed": 3.1}, "range_in_decades": 0.1, "H's_rate_over_D's": 1.0}}}, {"hop": "from H on metal to a hydroxyl", "saddles_on_the_way": 1, "H_moves_Å": [2.06], "film's_change": {"furthest_move": "Zn by 1.40 Å", "move_over_0.5_Å": "1 Zn", "bonds_broken": "2 Zn–O"}, "saddle": {"its_unstable_mode_moves_most": "H", "hydrogen": [{"nearest_O_Å": 1.318, "next_O_Å": 2.71, "between_those_O_Å": 2.98, "nearest_O's_metals": "Ga at 1.84 Å (4 O), Zn at 1.99 Å (4 O), Zn at 2.01 Å (4 O)", "its_metals": "Zn at 1.72 Å (3 O), Zn at 1.96 Å (3 O)", "Bader_charge_e": 0.06}], "atoms_within_3.5_Å_of_the_moving_H_xyz": "H 0.00 0.00 0.00; O 0.27 1.24 0.35; Zn -1.15 -0.41 -1.21; Zn 0.83 -1.77 -0.09; Ga 2.07 1.15 0.01; O 2.64 -0.56 0.33; O 0.19 -1.99 1.94; O -1.88 1.60 -1.43; Zn -0.04 2.02 2.15; Zn -0.60 2.86 -0.49; O -2.90 0.34 0.75; O -0.14 -0.69 -3.01; O 2.10 1.49 -1.85; O 1.22 0.81 2.99; Ga 0.37 -0.78 3.31; O -2.86 -1.33 -1.45", "imaginary_wavenumber_cm⁻¹": 1203}, "end": {"hydrogen_is": "a hydroxyl", "hydrogen": [{"nearest_O_Å": 0.979, "next_O_Å": 2.5, "between_those_O_Å": 3.13, "nearest_O's_metals": "Ga at 1.88 Å (4 O), Zn at 2.05 Å (4 O), Zn at 2.14 Å (4 O)", "Bader_charge_e": 0.58}], "trapped_electrons": {"of_the_highest_filled_level": "Zn with 3 O has 25% (and gains 0.74 e), Zn with 3 O has 16% (and gains 0.34 e)", "closest_of_those_metals": "Zn–Zn at 2.40 Å, against 3.82 in the perfect film"}}, "end_over_the_start_eV": {"r²SCAN": 1.0, "HSE06": 1.03, "DD-PBE0": 1.11, "HISS": 1.21, "HSE06, relaxed": 1.01}, "barrier_eV": {"r²SCAN": 1.54, "HSE06": 1.61, "DD-PBE0": 1.7, "HISS": 1.85, "HSE06, relaxed": 1.61}, "barrier's_range_across_methods": {"eV": 0.31, "percent_of_their_mean": 19}, "zero-point_change_eV": -0.08, "rates": {"100 °C": {"prefactor_THz": 1000.0, "log10_of_the_rate_per_second": {"r²SCAN": -5.7, "HSE06": -6.7, "DD-PBE0": -7.9, "HISS": -10.0, "HSE06, relaxed": -6.7}, "range_in_decades": 4.2, "H's_rate_over_D's": 3.4}, "250 °C": {"prefactor_THz": 380.0, "log10_of_the_rate_per_second": {"r²SCAN": -0.2, "HSE06": -0.9, "DD-PBE0": -1.8, "HISS": -3.2, "HSE06, relaxed": -0.9}, "range_in_decades": 3.0, "H's_rate_over_D's": 2.1}, "400 °C": {"prefactor_THz": 260.0, "log10_of_the_rate_per_second": {"r²SCAN": 2.9, "HSE06": 2.4, "DD-PBE0": 1.7, "HISS": 0.6, "HSE06, relaxed": 2.4}, "range_in_decades": 2.3, "H's_rate_over_D's": 1.8}}, "notes": ["At the end, in r²SCAN, the highest filled level lies over the conduction edge or within 0.3 eV of it, so in a larger cell the band may take its electrons."]}]}], "note_on_the_runs": "A run of rough relaxations has up to four, with the time of all and the steps of the longest.", "run_times": ["rough r²SCAN relaxations of a search, in our DFT code, 11 runs (163 atoms): 194 to 1,008 s each on 4 vCPUs (AMD EPYC, Intel Xeon).", "rough r²SCAN bands, with their saddles and descents, in our DFT code, 58 runs (163 atoms): 161 to 10,598 s each on 4 vCPUs (AMD EPYC, Intel Xeon).", "r²SCAN saddle search and single point, in our DFT code, 6 runs (163 atoms): 313 to 907 s each on 8 vCPUs (Intel Xeon).", "single points in HSE06, DD-PBE0, HISS, with the search for lower states, in our DFT code, 10 runs (163 atoms): 36 to 71 s each on one H100.", "HSE06 saddle search and single point, in our DFT code, 5 runs (163 atoms): 22 to 31 s each on one H100.", "r²SCAN relaxation and single point, in our DFT code, 5 runs (163 atoms): 219 to 753 s each on 8 vCPUs (AMD EPYC, Intel Xeon).", "HSE06 relaxation and single point, in our DFT code, 5 runs (163 atoms): 21 to 36 s each on one H100.", "the whole cell's rough r²SCAN force constants, by finite differences, in our DFT code, 8 runs (163 atoms): 162 to 247 s each on one H100.", "single points in r²SCAN, HSE06, DD-PBE0, HISS, with the search for lower states, in our DFT code, 2 runs (163 atoms): 41 to 42 s each on one H100."]}